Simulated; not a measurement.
{"formula": "ZrFe2Zn20", "space_group": "Fd-3m", "property": "magnetic ground state among collinear orders", "method": {"name": "r²SCAN", "program": "dft", "known_error": "On metals of V to Ni other than oxides and halides in our tests, it told rightly whether a magnet has a net moment or is an antiferromagnet in 82 of 96, made strong magnets' net moments 14% too large on average, and gave moments to 13 of 22 that have no magnetic order. Its competing phases and elements may have used any of our builds. Put on one zero, their energies agreed within 0.13 meV per atom in nine of ten, but about one magnetic run in fifty ended in another state."}, "notes": ["The moments are spins alone, and a site's is that within a sphere whose radius is about 0.4 of its atom's shortest bond.", "A label such as Zn2 counts that element's sites, in the structure's order.", "Moments that are too large can reverse the polarisation's sign, as they do in iron.", "In our tests r²SCAN made most magnetic metals' net moments too large, a few by over half. A weak moment can be several times too large, and even a large one may not be real."], "caution": "Some of these results are doubtful; see the notes after them.", "structure": {"origin_choice": 2, "cell": {"a": 13.786}, "sites": [["Zr", "8a", 0.125, 0.125, 0.125], ["Fe", "16d", 0.5, 0.5, 0.5], ["Zn", "16c", 0, 0, 0], ["Zn", "48f", 0.4888, 0.125, 0.125], ["Zn", "96g", 0.0596, 0.0596, 0.3245]], "relaxed_in": "r²SCAN", "starting_structure": "a calculated one from the Materials Project"}, "values": {"magnetic_order": "ferromagnetic", "kind_of_order_is_decided_in_this_method": false, "net_moment_μB_per_formula_unit": 2.92, "magnetisation_T": 0.1, "site_moments_μB": {"Zr": -0.21, "Fe": 1.98, "Zn2": -0.04}, "spin_polarisation_at_fermi_level_percent": -12, "list_of_orders": [{"order": "spins opposed in half of the Fe–Fe pairs at 4.87 Å", "energy_meV_per_magnetic_atom": -5.1}, {"order": "spins opposed in 2/3 of the Fe–Fe pairs at 4.87 Å", "energy_meV_per_magnetic_atom": -4.8}, {"order": "parallel spins", "energy_meV_per_magnetic_atom": 0}, {"order": "spins opposed in 1/3 of the Fe–Fe pairs at 4.87 Å", "energy_meV_per_magnetic_atom": 21}]}, "ground_state": {"method": "r²SCAN", "program": "dft", "energy_above_hull_meV_per_atom": 0}, "notes_on_the_results": {"notes": ["By their coarse meshes of k-points, the list's energies can be several meV off.", "The polarisation is averaged over about 0.1 eV, and is negative since it favours the minority spin.", "The magnetic order is undecided, since the lowest states are too close to rank with confidence. One of them has opposed spins and no net moment, and the values are for another.", "This is the lowest state found from eight collinear starts. The list's distances and energies, per Fe, are from rougher runs with fewer k-points, on the structure relaxed from parallel spins. With the two compared states relaxed and with the full k-points, the best other state (spins opposed in 2/3 of the pairs at 4.87 Å) lies 1.9 meV per Fe higher. The list leaves out the state without moments, which lies at +161."]}}